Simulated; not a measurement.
{"formula": "HfTi3N2", "space_group": "C2/m", "property": "plasma frequency and Fermi velocity", "method": {"name": "r²SCAN", "program": "The DFT code and BoltzTraP2 26.3.1", "known_error": "In our tests on 28 metals, its plasma frequencies missed the measured ones by 13% in the median and were mostly too high, most of all in the magnets Fe and FeSn, at 1.7 and 2.6 times the measured."}, "notes": ["BoltzTraP2 interpolated the bands from 947 irreducible k-points. The sums over the Fermi surface are at 300 K, without spin–orbit coupling. The plasma frequency is Drude's, unscreened. All electrons are taken to have one mean free path λ, which isn't calculated. Correlations that make electrons heavier are left out."], "caution": "The crystal's structure or ground state is in some doubt; see the notes after the results.", "structure": {"cell": {"a": 12.756, "b": 3.109, "c": 10.192, "beta": 128.44}, "sites": [["Hf", "4i", 0.1165, 0, 0.4381], ["Ti", "4i", 0.1249, 0, 0.9335], ["Ti", "4i", 0.36, 0, 0.2855], ["Ti", "4i", 0.3689, 0, 0.8043], ["N", "4i", 0.2471, 0, 0.3677], ["N", "4i", 0.4978, 0, 0.2409]], "relaxed_in": "r²SCAN", "starting_structure": "a calculated one from the Alexandria database"}, "values": {"plasma_frequency_eV": 2.44, "rms_fermi_velocity_1e5_m_per_s": 2.16, "resistivity_times_mean_free_path_1e-16_ohm_m2": 19.4, "lowest_plasma_frequency_eV": 1.69, "highest_plasma_frequency_eV": 3.17, "resistivity_times_mean_free_path_along_best_axis_1e-16_ohm_m2": 12.1, "resistivity_times_mean_free_path_along_worst_axis_1e-16_ohm_m2": 35.1}, "ground_state": {"method": "r²SCAN", "program": "dft", "energy_above_hull_meV_per_atom": 110, "magnetic_order": "none"}, "notes_on_the_results": {"notes": ["The plasma frequency is 3.17 eV along b, 2.23 at 20° from the normal to the ab plane and 1.69 at 20° from a, with a root mean square of 2.44. On their own k-mesh, these sums have 0.64 states per eV and atom at the Fermi level.", "The resistivity times λ is 12.1 × 10⁻¹⁶ Ω m² along b, 22.9 at 18° from the normal to the ab plane and 35.1 at 18° from a, with a harmonic mean of 19.4.", "The remaining notes are on the crystal's structure and ground state.", "Another structure of this formula, one from OQMD in space group Amm2, lies 81 meV per atom below the crystal."]}, "run_times": {"this_property": ["r²SCAN single point with band energies, 5 runs (12 atoms, 300 k-points): from 10 s (bands at 352 k-points) to 26 s (bands at 947 k-points) on 16 vCPUs (AMD EPYC), summing to 82 s.", "BoltzTraP2, band interpolation and Boltzmann transport, 3 runs (12 atoms, 6 bands): from 4 s (128 irreducible k-points) to 7 s (947 irreducible k-points) on 4 vCPUs (AMD EPYC), summing to 16 s.", "Together these used 23 vCPU-minutes."]}}